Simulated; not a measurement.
{"formula": "BaMgCo2F8", "space_group": "P-1", "property": "effective masses", "method": {"name": "r²SCAN+U without spin–orbit coupling or phonons, as the bare bands' conductivity masses, averaged over each edge's carriers at 300 K", "program": "The DFT code and BoltzTraP2 26.3.1"}, "notes": ["A carrier's mass is the harmonic mean over directions.", "The distance to the next band is the least at one k-point, among the states within 0.1 eV of the edge.", "The moments are held in their order, which a real crystal may have lost at 300 K. Another order, even of nearly the same energy, can halve or double a heavy mass.", "Values are capped at 50 mₑ. A heavier mass is only rough, and the interpolation's noise can make it far too light.", "These masses can depend strongly on the U, and with the same U two codes differed by a quarter in one of our tests. Real carriers in such a crystal may hop as small polarons, which are left out.", "The remaining notes are on the crystal's structure and ground state.", "In our tests on five chlorides and bromides, the gap in r²SCAN with a U was up to 1.5 eV too narrow. We have tested no fluoride, whose gap may be several eV too narrow.", "r²SCAN+U can choose the wrong magnetic order, or give one to a crystal that really has none."], "caution": "Some of these results are doubtful; see the notes after them.", "structure": {"cell": {"a": 4.489, "b": 4.93, "c": 7.709, "alpha": 94.31, "beta": 92.99, "gamma": 92.76}, "sites": [["Ba", "1a", 0, 0, 0], ["Mg", "1b", 0, 0, 0.5], ["Co", "2i", 0.4831, 0.5291, 0.6932], ["F", "2i", 0.1448, 0.2294, 0.3194], ["F", "2i", 0.1842, 0.2306, 0.7111], ["F", "2i", 0.3318, 0.7314, 0.4873], ["F", "2i", 0.4512, 0.727, 0.9184]], "relaxed_in": "r²SCAN+U (U = 2.3 eV on Co)", "starting_structure": "a calculated one from the Alexandria database"}, "values": {"electron_mass_mₑ": 3.6, "electron_masses_by_direction_mₑ": {"at 16° from [1−11]": 2.5, "at 15° from [111]": 3.4, "at 27° from [10−1]": 7.0}, "electron_density_of_states_mass_mₑ": 2.6, "effective_density_of_conduction_states_at_300_K_per_cm3": 1e+20, "distance_to_the_next_conduction_band_of_its_spin_eV": 0.12, "hole_mass_mₑ": "over 50", "hole_masses_by_direction_mₑ": {"at 2° from [011]": "over 50", "at 17° from the normal to the bc plane": "over 50", "at 22° from [1−11]": "over 50"}, "hole_density_of_states_mass_mₑ": 28, "effective_density_of_valence_states_at_300_K_per_cm3": 3.7e+21, "distance_to_the_next_valence_band_of_its_spin_eV": 0.1}, "ground_state": {"method": "r²SCAN+U", "program": "dft", "energy_above_hull_meV_per_atom": 106, "magnetic_order": "antiferromagnetic"}, "notes_on_the_results": {"notes": ["Holes: 120 mₑ at 2° from [011], 380 at 17° from the normal to the bc plane and 1300 at 22° from [1−11], with a harmonic mean of 250. Their density-of-states mass, with all bands and valleys, is 27.9 mₑ. At the edge's own wavevector, the next band of its spin lies 0.10 eV lower. Among the states within 0.1 eV of the edge, that vertical distance is no smaller.", "The magnetic cell is twice as large as the crystal's primitive cell. That folds the bands, so the next band can be the same one, brought from another wavevector."], "on_the_method": {"known_error": "We have no test on magnets or on bands as narrow as its electrons' and holes', whose masses depend strongly on the functional and the U, and whose real carriers often hop as small polarons."}}, "run_times": {"this_property": ["r²SCAN+U single point with band energies, 5 runs (24 atoms, 128 k-points, spin-polarised): from 34 s (bands at 7 k-points) to 83 s (bands at 320 k-points) on 16 vCPUs (AMD EPYC), summing to 5.3 min.", "BoltzTraP2, band interpolation and Boltzmann transport (24 atoms, 12 bands, 221 irreducible k-points): 9 s on 4 vCPUs (AMD EPYC).", "Together these used 85 vCPU-minutes."]}}